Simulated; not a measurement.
{"formula": "Co4CuGa5", "space_group": "P4/mmm", "property": "magnetic ground state among collinear orders", "method": {"name": "r²SCAN", "program": "dft", "known_error": "On metals of V to Ni other than oxides and halides in our tests, it told rightly whether a magnet has a net moment or is an antiferromagnet in 82 of 96, made strong magnets' net moments 14% too large on average, and gave moments to 13 of 22 that have no magnetic order. Its competing phases and elements may have used any of our builds. Put on one zero, their energies agreed within 0.13 meV per atom in nine of ten, but about one magnetic run in fifty ended in another state."}, "notes": ["The moments are spins alone, and a site's is that within a sphere whose radius is about 0.4 of its atom's shortest bond.", "A label such as Co1 counts that element's sites, in the structure's order.", "r²SCAN puts the magnetic metals Cr, Fe and Co too low in energy beside many of their compounds, so one that has been made can seem unstable, most of all where that element is among its competing phases.", "Plain r²SCAN's moments in the antiferromagnetic metals that we tested were about right where the measured ones are large, but 1 to 2 μB too high where those are about 2 μB or less. Plain r²SCAN also gives moments, small or large, to many metals that have no magnetic order."], "caution": "Some of these results are doubtful; see the notes after them.", "structure": {"cell": {"a": 2.876, "c": 14.44}, "sites": [["Co", "2g", 0, 0, 0.2066], ["Co", "2g", 0, 0, 0.4029], ["Cu", "1a", 0, 0, 0], ["Ga", "1d", 0.5, 0.5, 0.5], ["Ga", "2h", 0.5, 0.5, 0.11], ["Ga", "2h", 0.5, 0.5, 0.3048]], "relaxed_in": "r²SCAN", "starting_structure": "a calculated one from the Alexandria database"}, "values": {"magnetic_order": "antiferromagnetic", "kind_of_order_is_decided_in_this_method": true, "net_moment_μB_per_formula_unit": 0.0, "site_moments_μB": {"Co1": [0.81, -0.81], "Co2": [0.69, -0.69]}, "list_of_orders": [{"order": "the ground state's order (spins opposed in all of the Co2–Co2 pairs at 2.81 Å, all of the Co1–Co2 pairs at 2.82 Å and all of the Co1–Co1 pairs at 5.95 Å)", "energy_meV_per_magnetic_atom": -16.0}, {"order": "spins opposed in all of the Co2–Co2 pairs at 2.81 Å, all of the Co1–Co2 pairs at 2.82 Å and none of the Co1–Co1 pairs at 5.95 Å", "energy_meV_per_magnetic_atom": -13.7}, {"order": "spins opposed in none of the Co2–Co2 pairs at 2.81 Å, all of the Co1–Co2 pairs at 2.82 Å and all of the Co1–Co1 pairs at 5.95 Å", "energy_meV_per_magnetic_atom": -3.4}, {"order": "spins opposed in none of the Co2–Co2 pairs at 2.81 Å, all of the Co1–Co2 pairs at 2.82 Å and none of the Co1–Co1 pairs at 5.95 Å", "energy_meV_per_magnetic_atom": 0}]}, "ground_state": {"method": "r²SCAN", "program": "dft", "energy_above_hull_meV_per_atom": 35}, "notes_on_the_results": {"notes": ["By their coarse meshes of k-points, the list's energies can be several meV off.", "Spins are opposed in all of the Co2–Co2 pairs at 2.81 Å and in all of the Co1–Co2 pairs at 2.83 Å. The spins form alternating (001) layers, 2.8 to 6.0 Å apart.", "This is the lowest state found from 26 collinear starts. The list's distances and energies, per Co, are from rougher runs with fewer k-points, on the structure relaxed from parallel spins. With the two compared states relaxed and with the full k-points, this state lies 16.4 meV per Co below the state that parallel spins led to. Some spins of a parallel start turned over by themselves, so there is no relaxed parallel state to compare with. The list leaves out further states, from −2.4 up."]}}